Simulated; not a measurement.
{"material": "amorphous SiO₂/largely crystalline HfO₂ with an oxide layer of 75% Zr and 25% Pb", "family": "dipole layers between amorphous silica and largely crystalline hafnia", "design": {"dopant": "Zr", "codopant": "Pb", "share": 25}, "added_cations_1e14_per_cm2": {"Pb": 1.81, "Zr": 5.44}, "method": "Learned potentials made this structure. NEP89 quenched the two films, and PET-MAD relaxed them, and then, with every mass set to 25 u, melted the middle of the stack at 5000 K, held it at 3200 K for 4.5 ps, cooled it to 1400 K in 9 ps and then to 100 K, and relaxed it. r²SCAN at 500 eV (PAW, Γ point, dipole correction) then relaxed it for up to 12 steps, towards 0.12 eV/Å. Atoms tagged 0 stayed where the potentials put them, and those tagged 2 moved as one body. The undoped stacks' and crystalline oxides' values were calculated beforehand in the DFT code, with the same PAW files. A threshold shift is the vacuum step of a blank, which is the same stack with a layer of HfO₂, less this stack's.", "check_against_measurements": "This method missed its check: for six elements, differences between mean shifts were 0.32 V off, where 0.25 was allowed and predicting no change gives 0.44. That supports a large change's direction, and not its size. The other quantities are unchecked. No measured shift was compared for Pb. No measured shift was compared for Zr.", "limits": "There is no silicon channel, gate metal or fixed charge, and the layer was put at the interface by hand. The potentials have no explicit long-range electrostatics. PET-MAD's energies favour large dipoles more than r²SCAN's do, so it probably exaggerates differences between layers. The slab's free faces can set its gap. The melt's height is fixed by an assumed volume for each oxide, which the added thickness mostly repeats.", "note": "This is one small glass. Its step scatters from glass to glass by 0.6 to 1.2 V, depending on the layer, so only the mean of many is a prediction. A state's shares are as the DFT code divides it among the atoms, and another division would give other shares.", "zero_of_the_shifts": "The blank only adds HfO₂ to HfO₂, which should shift nothing, yet its vacuum step lies 0.26 ± 0.05 V from that of the stack with no layer, for an unknown cause. So the zero of these shifts is unsure by about that much, and those from the blank were mostly more negative than the measured ones. This layer's mean shift is negative from the blank and positive from the stack with no layer, so the calculation doesn't show which way it moves a threshold.", "threshold_shift_of_all_cells_V": {"mean": -0.246, "standard_error": 0.059, "cells": 128, "mean_from_the_stack_with_no_layer": 0.019}, "r2SCAN": {"vacuum_step_hafnia_less_silica_eV": -1.551, "slab_gap_eV": 4.224, "highest_filled_state_shares": {"O": 0.88, "Si": 0.01, "Hf": 0.02, "Pb": 0.08, "Zr": 0.01}, "lowest_empty_state_shares": {"O": 0.42, "Si": 0.0, "Hf": 0.34, "Pb": 0.15, "Zr": 0.09}, "threshold_shift_V": 0.583, "largest_force_left_eV_per_angstrom": 0.093, "dopants": {"Pb": {"effective_coordination_number": 3.35, "oxygen_bond_angstrom": 2.365, "share_of_its_oxygens_on_Si": 0.57, "share_of_its_oxygens_on_Hf": 0.43}, "Zr": {"effective_coordination_number": 5.98, "oxygen_bond_angstrom": 2.115, "share_of_its_oxygens_on_Si": 0.11, "share_of_its_oxygens_on_Hf": 0.86}}, "Si_O_Si_bridges": 44, "oxygens_on_one_Si": 8, "O_O_bonds": 0}, "structure_from_the_learned_potentials": {"cell_angstrom": [10.5, 10.5, 30.0], "elements": "O O O Si O O Si O O Si Si Si O O Si Si O Si O Si O Si Si Si O O Si O Si O O O Si Si O O Si O O Si O O Si O O O O O O O O O O Si O Si Si O O Si O O O O O O O O Si O O O O Hf Hf O O O O O O O O Hf Hf O O Hf O O O Hf O O O O Hf Hf O O O O Hf O Hf O O O Hf O Hf Hf O O O O O Hf Hf Hf O O O Hf Hf O O Hf O Hf O O O Hf O Hf O O O O Hf O Hf O O O Pb Zr Zr O Zr O O O O O O O O O O Pb Zr Zr Zr O", "tags": "0110111100111100010000100000110111010111101111010000110011100111100010102121122122212112121111111122221112222122121112211221221112222211211222111111111111111111111111", "positions_angstrom": [[9.99, 1.163, 5.688], [7.501, 0.493, 11.515], [3.122, 8.227, 16.293], [6.334, 0.602, 7.478], [10.422, 8.149, 9.604], [9.703, 1.502, 12.785], [7.754, 3.839, 12.238], [0.996, 7.646, 11.898], [8.33, 4.993, 8.18], [7.31, 4.896, 9.444], [0.171, 1.496, 9.477], [4.615, 8.712, 10.232], [8.166, 8.784, 10.383], [0.129, 2.683, 10.582], [10.016, 8.405, 8.068], [2.273, 7.023, 7.298], [2.165, 5.665, 6.4], [7.342, 7.653, 11.225], [5.89, 4.426, 8.764], [10.462, 2.546, 6.477], [2.137, 4.033, 8.469], [7.879, 7.685, 6.254], [2.9, 3.408, 12.032], [8.198, 4.75, 6.564], [9.816, 9.944, 7.568], [5.176, 10.099, 6.926], [4.969, 8.501, 7.148], [7.59, 0.715, 6.459], [8.112, 1.066, 12.9], [7.081, 6.311, 10.246], [8.616, 7.689, 7.692], [3.212, 1.983, 11.31], [10.43, 2.83, 12.168], [0.031, 7.031, 10.762], [2.608, 6.528, 8.823], [7.61, 3.793, 10.623], [9.007, 10.452, 6.242], [1.385, 3.23, 12.747], [2.858, 4.595, 10.901], [7.997, 10.353, 10.114], [2.18, 10.085, 11.907], [3.49, 7.952, 6.703], [3.739, 7.84, 14.861], [7.537, 7.792, 12.906], [9.43, 0.538, 9.836], [7.888, 0.068, 14.143], [8.546, 9.016, 5.491], [7.099, 5.051, 13.07], [6.987, 0.029, 8.843], [0.841, 7.789, 7.347], [8.214, 6.169, 5.721], [1.482, 3.083, 6.116], [5.848, 8.394, 11.195], [2.788, 0.54, 10.725], [6.249, 7.796, 6.41], [5.566, 3.624, 7.365], [2.08, 5.193, 9.613], [2.811, 8.145, 13.594], [1.609, 0.74, 9.605], [2.477, 4.132, 6.884], [10.492, 2.224, 8.06], [9.391, 4.068, 12.496], [4.104, 10.282, 10.134], [3.371, 7.953, 10.957], [7.306, 2.49, 13.018], [5.664, 2.043, 7.678], [4.088, 3.887, 6.737], [4.992, 8.235, 8.737], [2.354, 8.475, 12.096], [6.736, 4.058, 6.317], [0.606, 5.634, 10.15], [9.41, 3.754, 6.134], [3.555, 0.452, 22.495], [6.38, 2.164, 19.33], [2.142, 5.709, 22.98], [10.304, 7.528, 18.707], [2.428, 2.471, 20.361], [8.763, 2.21, 24.46], [8.765, 9.206, 24.461], [2.408, 9.224, 20.858], [1.027, 0.46, 22.695], [6.278, 3.961, 22.695], [0.705, 9.21, 24.507], [6.732, 5.518, 18.729], [10.059, 0.459, 24.087], [7.676, 2.152, 20.908], [10.447, 2.03, 17.066], [2.143, 9.209, 22.981], [0.962, 6.018, 16.98], [8.764, 5.711, 24.462], [10.191, 2.074, 20.491], [9.178, 3.957, 20.438], [4.921, 2.229, 20.739], [5.175, 0.597, 18.78], [4.8, 7.945, 18.484], [8.56, 5.647, 17.582], [3.892, 7.548, 20.404], [7.069, 8.846, 14.861], [8.806, 7.454, 22.503], [3.513, 9.207, 24.453], [8.807, 0.454, 22.504], [0.704, 2.21, 24.508], [0.927, 1.947, 18.913], [4.949, 9.295, 20.579], [1.142, 5.758, 19.061], [6.279, 0.462, 22.695], [3.553, 3.956, 22.497], [1.025, 3.959, 22.692], [4.806, 7.459, 24.082], [7.73, 5.588, 20.757], [7.395, 9.21, 22.988], [2.141, 2.21, 22.98], [7.639, 9.237, 20.8], [5.952, 2.209, 24.508], [7.982, 7.12, 15.323], [7.924, 3.643, 18.847], [7.763, 0.51, 18.821], [4.806, 0.458, 24.081], [10.059, 3.958, 24.086], [3.753, 6.587, 17.34], [10.217, 5.736, 20.57], [1.028, 7.458, 22.694], [6.28, 7.461, 22.697], [3.87, 4.12, 20.237], [4.806, 3.959, 24.081], [5.953, 5.709, 24.509], [7.441, 7.515, 18.971], [9.698, 7.114, 16.588], [7.008, 9.592, 16.778], [7.393, 2.21, 22.987], [3.511, 2.207, 24.451], [3.513, 5.71, 24.452], [0.706, 5.708, 24.507], [10.058, 7.458, 24.086], [7.89, 2.156, 16.541], [8.924, 7.407, 20.368], [3.555, 7.455, 22.496], [5.406, 3.818, 18.846], [10.211, 9.103, 20.72], [8.804, 3.958, 22.504], [7.394, 5.71, 22.989], [5.953, 9.211, 24.508], [3.79, 0.533, 20.312], [5.042, 5.898, 20.233], [9.635, 9.129, 16.444], [9.412, 4.601, 15.208], [5.373, 4.393, 14.688], [6.289, 9.25, 18.857], [9.01, 0.317, 20.46], [3.837, 6.189, 15.159], [8.822, 6.238, 13.64], [5.192, 8.496, 14.604], [2.403, 7.477, 18.922], [9.18, 6.685, 11.578], [0.154, 3.931, 18.798], [10.256, 0.164, 18.721], [2.958, 4.886, 18.446], [3.891, 3.796, 13.198], [2.291, 0.359, 18.865], [10.467, 6.9, 14.605], [5.579, 5.854, 17.164], [1.33, 5.113, 14.907], [9.129, 3.662, 16.929], [8.827, 0.391, 17.011], [1.137, 9.136, 19.263], [2.446, 5.677, 20.832]]}, "structure_after_r2SCAN": {"cell_angstrom": [10.5, 10.5, 30.0], "elements": "O O O Si O O Si O O Si Si Si O O Si Si O Si O Si O Si Si Si O O Si O Si O O O Si Si O O Si O O Si O O Si O O O O O O O O O O Si O Si Si O O Si O O O O O O O O Si O O O O Hf Hf O O O O O O O O Hf Hf O O Hf O O O Hf O O O O Hf Hf O O O O Hf O Hf O O O Hf O Hf Hf O O O O O Hf Hf Hf O O O Hf Hf O O Hf O Hf O O O Hf O Hf O O O O Hf O Hf O O O Pb Zr Zr O Zr O O O O O O O O O O Pb Zr Zr Zr O", "tags": "0110111100111100010000100000110111010111101111010000110011100111100010102121122122212112121111111122221112222122121112211221221112222211211222111111111111111111111111", "positions_angstrom": [[9.99, 1.163, 5.688], [7.533, 0.485, 11.531], [3.212, 8.391, 16.144], [6.334, 0.602, 7.478], [10.441, 8.184, 9.6], [9.765, 1.546, 12.73], [7.809, 3.881, 12.201], [1.032, 7.578, 11.837], [8.33, 4.993, 8.18], [7.31, 4.896, 9.444], [0.2, 1.495, 9.458], [4.626, 8.745, 10.213], [8.18, 8.803, 10.322], [0.238, 2.688, 10.554], [10.016, 8.405, 8.068], [2.273, 7.023, 7.298], [2.165, 5.665, 6.4], [7.35, 7.679, 11.16], [5.89, 4.426, 8.764], [10.462, 2.546, 6.477], [2.137, 4.033, 8.469], [7.879, 7.685, 6.254], [2.924, 3.419, 11.995], [8.198, 4.75, 6.564], [9.816, 9.944, 7.568], [5.176, 10.099, 6.926], [4.969, 8.501, 7.148], [7.59, 0.715, 6.459], [8.182, 1.127, 12.866], [7.068, 6.319, 10.223], [8.616, 7.689, 7.692], [3.191, 2.001, 11.248], [10.493, 2.871, 12.124], [0.03, 7.022, 10.708], [2.608, 6.528, 8.823], [7.632, 3.789, 10.596], [9.007, 10.452, 6.242], [1.43, 3.258, 12.746], [2.836, 4.635, 10.901], [8.01, 10.376, 10.104], [2.112, 10.102, 11.797], [3.49, 7.952, 6.703], [3.802, 8.001, 14.706], [7.551, 7.863, 12.836], [9.438, 0.575, 9.84], [8.023, 0.18, 14.158], [8.546, 9.016, 5.491], [7.141, 5.1, 13.007], [6.987, 0.029, 8.843], [0.841, 7.789, 7.347], [8.214, 6.169, 5.721], [1.482, 3.083, 6.116], [5.868, 8.434, 11.159], [2.782, 0.559, 10.653], [6.249, 7.796, 6.41], [5.566, 3.624, 7.365], [2.063, 5.195, 9.596], [2.774, 8.244, 13.515], [1.632, 0.728, 9.507], [2.477, 4.132, 6.884], [10.492, 2.224, 8.06], [9.444, 4.102, 12.404], [4.12, 10.31, 10.11], [3.387, 7.979, 10.922], [7.364, 2.539, 12.987], [5.664, 2.043, 7.678], [4.088, 3.887, 6.737], [4.992, 8.235, 8.737], [2.324, 8.506, 12.007], [6.736, 4.058, 6.317], [0.565, 5.62, 10.08], [9.41, 3.754, 6.134], [3.665, 0.647, 22.213], [6.488, 2.348, 19.05], [2.252, 5.904, 22.698], [10.437, 7.704, 18.473], [2.54, 2.647, 20.091], [8.873, 2.405, 24.177], [8.875, 9.401, 24.178], [2.52, 9.424, 20.572], [1.137, 0.654, 22.412], [6.388, 4.156, 22.413], [0.815, 9.405, 24.224], [6.867, 5.705, 18.479], [10.169, 0.654, 23.804], [7.786, 2.338, 20.629], [10.538, 2.207, 16.798], [2.253, 9.404, 22.698], [1.072, 6.186, 16.739], [8.874, 5.906, 24.18], [10.31, 2.263, 20.224], [9.292, 4.142, 20.165], [5.035, 2.416, 20.468], [5.279, 0.783, 18.509], [4.94, 8.123, 18.248], [8.719, 5.816, 17.411], [4.008, 7.769, 20.142], [7.108, 8.946, 14.712], [8.916, 7.648, 22.22], [3.623, 9.402, 24.171], [8.917, 0.649, 22.221], [0.815, 2.405, 24.225], [1.033, 2.127, 18.636], [5.066, 9.503, 20.334], [1.254, 5.93, 18.817], [6.389, 0.656, 22.412], [3.664, 4.151, 22.214], [1.136, 4.154, 22.41], [4.917, 7.654, 23.799], [7.838, 5.777, 20.488], [7.505, 9.405, 22.705], [2.251, 2.405, 22.697], [7.754, 9.435, 20.523], [6.063, 2.404, 24.226], [8.044, 7.27, 15.243], [8.031, 3.814, 18.588], [7.874, 0.711, 18.55], [4.916, 0.653, 23.798], [10.169, 4.153, 23.804], [3.889, 6.735, 17.141], [10.324, 5.92, 20.317], [1.138, 7.653, 22.411], [6.39, 7.656, 22.414], [3.99, 4.304, 19.97], [4.917, 4.154, 23.798], [6.063, 5.904, 24.226], [7.574, 7.702, 18.71], [9.805, 7.318, 16.405], [7.098, 9.733, 16.596], [7.503, 2.405, 22.704], [3.622, 2.402, 24.168], [3.624, 5.905, 24.169], [0.816, 5.903, 24.224], [10.169, 7.653, 23.803], [7.965, 2.363, 16.3], [9.05, 7.6, 20.1], [3.666, 7.65, 22.213], [5.527, 4.013, 18.595], [10.33, 9.299, 20.446], [8.914, 4.152, 22.221], [7.504, 5.905, 22.706], [6.063, 9.406, 24.225], [3.9, 0.733, 20.025], [5.131, 6.096, 19.958], [9.768, 9.311, 16.266], [9.489, 4.79, 15.002], [5.441, 4.432, 14.596], [6.418, 9.441, 18.634], [9.127, 0.519, 20.177], [3.938, 6.351, 14.985], [8.851, 6.335, 13.573], [5.222, 8.694, 14.404], [2.524, 7.645, 18.679], [9.166, 6.715, 11.507], [0.263, 4.107, 18.541], [10.368, 0.36, 18.455], [3.066, 5.035, 18.184], [3.964, 3.785, 13.127], [2.406, 0.548, 18.576], [10.501, 7.112, 14.42], [5.724, 6.027, 16.906], [1.472, 5.394, 14.634], [9.24, 3.837, 16.71], [8.903, 0.575, 16.718], [1.244, 9.331, 18.978], [2.546, 5.847, 20.564]]}, "run_times": ["melt and quench of 2 cells with the learned potential PET-MAD, 64 runs (166 atoms): 2,293 to 5,320 s each on 4 vCPUs (AMD EPYC, Intel Xeon).", "r²SCAN relaxation, 128 runs (166 atoms): 128 to 1,080 s each on 16 vCPUs (AMD EPYC, Intel Xeon).", "HSE06 single point, 4 runs (166 atoms): 468 to 737 s each on 16 vCPUs (AMD EPYC, Intel Xeon)."]}